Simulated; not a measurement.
{"formula": "YCoO3", "space_group": "Pnma", "property": "refractive index and optical absorption", "method": {"name": "r²SCAN+U by independent particles, moved to HSE06's gap, without excitons, local fields, phonons or spin–orbit coupling", "program": "dft", "known_error": "In our test on pyrite, in which so large a shift was set by d levels, this method put the edge of absorption over 1 eV too high."}, "notes": ["The onsets share the error of HSE06's gap. In our tests on eight compounds of Cr, Fe, Co or Ni without moments, HSE06's gap was always wider than the measured one, by 0.5 to 2.3 eV, about as much as it lay above plain r²SCAN's.", "Coordinates of k are in the reciprocal axes of the conventional cell.", "The remaining notes are on the crystal's structure and ground state.", "In a compound of low-spin Fe, Co or Ni without moments, the gap in r²SCAN+U can be too wide as well as too narrow."], "caution": "Some of these results are doubtful; see the notes after them.", "structure": {"cell": {"a": 5.403, "b": 7.371, "c": 5.146}, "sites": [["Y", "4c", 0.0676, 0.25, 0.4826], ["Co", "4a", 0, 0, 0], ["O", "4c", 0.4738, 0.25, 0.5961], ["O", "8d", 0.2005, 0.5488, 0.6957]], "relaxed_in": "r²SCAN+U (U = 2.3 eV on Co)", "starting_structure": "a calculated one from the Materials Project"}, "values": {"refractive_index_at_long_wavelengths": 2.34, "electronic_permittivity": 5.48, "refractive_index_at_589_nm": 2.47, "refractive_index_at_589_nm_by_polarisation": {"along a": 2.5, "along b": 2.45, "along c": 2.46}, "birefringence_at_long_wavelengths": 0.045, "birefringence_at_589_nm": 0.056, "abbe_number": 12, "onset_of_direct_absorption_at_1_per_μm_eV": 3.27, "onset_above_band_gap_eV": 0.1, "onset_of_direct_absorption_at_10_per_μm_eV": 3.48, "direct_absorption_at_589_nm_per_μm": 0, "efficiency_of_an_ideal_solar_cell_0.5_μm_thick_by_direct_absorption_percent": 2.5}, "ground_state": {"method": "r²SCAN+U", "program": "dft", "energy_above_hull_meV_per_atom": 8, "magnetic_order": "none"}, "notes_on_the_results": {"notes": ["The shift to HSE06's gap, of 1.24 eV, is probably set by d or f levels. It would then be false for the other transitions, and this spectrum far from the real one.", "Every transition is moved up by 1.24 eV, which makes the least direct gap 3.18 eV, as in HSE06. That is also its band gap, to within 0.02 eV.", "The transition across r²SCAN+U's least direct gap, at a point near k = (0, 0.19, 0), is weak: its Kane energy 2|p|²/m is 0.03 eV, as a mean over polarisations (0.00 along a, 0.00 along b and 0.10 along c). The first transition at that point whose mean Kane energy is 1 eV or more lies 0.53 eV higher.", "The polarisations' onsets lie close together: their spread, from where one reaches 1 per μm to where all do, is 0.07 eV.", "Up to 10 eV, the mean ε₂, smoothed, has peaks of 6.0 at 4.3 eV and 4.4 at 7.3 eV.", "Sunlight (AM1.5G) offers 1.1 mA/cm² above the band gap of 3.18 eV, of which a film 500 nm thick on a mirror, with no reflection at its front, absorbs 0.9. With only the radiative loss of a perfect absorber with that gap, a film's efficiency would be 2.5%.", "If this gap lies between the filled and the empty d levels of Co, HSE06 may overstate it, since in pyrite it sets such levels over 1 eV farther apart than GW does (Zhang and Jiang, 2021, Front. Chem. 9, 747972). The onsets would then be too high, and the index too low."]}, "run_times": {"this_property": ["HSE06 single point with band energies (20 atoms, 54 k-points, bands at 5 k-points): 1.8 min on 16 vCPUs (AMD EPYC).", "r²SCAN+U single point with independent-particle optics, 2 runs (20 atoms, 200 k-points): 35 s (1 k-point for the optics, 67 empty bands) and 7.6 min (90 empty bands) on 4 vCPUs (AMD EPYC).", "Together these used 62 vCPU-minutes."]}}